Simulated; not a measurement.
{"formula": "ZrAs8O18", "space_group": "C2/c", "property": "spin–orbit splittings at the band edges", "method": {"name": "r²SCAN with spin–orbit coupling", "program": "dft", "known_error": "In our tests on 11 semiconductors with no atom heavier than tellurium, r²SCAN's split-off energies were typically 5% under the measured ones (in Carrier and Wei, arXiv:cond-mat/0403409), while its gaps are usually too narrow, and its spin splittings have had only one test against measurement (Sakano et al., arXiv:1205.3005)."}, "notes": ["The bands, and so the gap, were made self-consistent with spin–orbit coupling, with no atom moved.", "The crystal has an inversion, which with time reversal keeps every level twofold, so no band's spins are split.", "Coordinates of k are in the reciprocal axes of the conventional cell.", "The remaining notes are on the crystal's structure and ground state.", "The gap in r²SCAN is typically 20 to 30% too narrow, by our tests."], "structure": {"cell": {"a": 17.945, "b": 4.902, "c": 17.152, "beta": 98.39}, "sites": [["Zr", "4e", 0, 0.208, 0.25], ["As", "8f", 0.0029, 0.284, 0.6002], ["As", "8f", 0.1249, 0.302, 0.4823], ["As", "8f", 0.143, 0.293, 0.7743], ["As", "8f", 0.1948, 0.3333, 0.1363], ["O", "8f", 0.0355, 0.026, 0.8565], ["O", "8f", 0.046, 0.4605, 0.1535], ["O", "8f", 0.067, 0.1385, 0.547], ["O", "8f", 0.0687, 0.3882, 0.9721], ["O", "8f", 0.0901, 0.4649, 0.3074], ["O", "8f", 0.0991, 0.0278, 0.7277], ["O", "8f", 0.1953, 0.434, 0.5562], ["O", "8f", 0.2027, 0.1949, 0.8573], ["O", "8f", 0.2062, 0.4132, 0.7156]], "relaxed_in": "r²SCAN", "starting_structure": "a guess, made by putting other elements into another crystal's structure, and relaxing or resizing it with learned potentials"}, "values": {"r²SCAN_gap_without_the_coupling_eV": 3.9, "r²SCAN_gap_with_the_coupling_eV": 3.9, "valence_top_at": "Γ", "conduction_bottom_at": "near k = (0, 0.5, 0)", "valence_spin_splitting_meV": 0, "valence_spin_splitting_coefficient_α_eV_Å": 0, "conduction_spin_splitting_meV": 0, "conduction_spin_splitting_coefficient_α_eV_Å": 0}, "ground_state": {"method": "r²SCAN", "program": "dft", "energy_above_hull_meV_per_atom": 0, "magnetic_order": "none"}, "notes_on_the_results": {"notes": ["Without the coupling, neither edge is a threefold level that lies clear of the other bands, so no split-off energy is given."]}, "run_times": {"this_property": ["r²SCAN+SOC single point with band energies (54 atoms, 15 k-points, with a search for the band edges over many further k-points): 51 s on 16 vCPUs (AMD EPYC)."]}}